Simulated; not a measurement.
{"formula": "La4SiTe2S", "space_group": "P2/m", "property": "orbital make-up of the electronic states", "method": {"name": "r²SCAN+rVV10, with Löwdin's projections of the states", "program": "our DFT code", "known_error": "In our tests on 61 crystals, our DFT code and VASP agreed within 0.05 eV on a centre and 1 point on a share nine times in ten, but another choice of orbitals often changes a share by 10 to 60% of itself, and typically moves a centre by 0.1 eV, or by 0.3 for an early metal's d and 0.7 for a metal's p."}, "notes": ["Our DFT code projects the states on free atoms' orbitals, made orthogonal by Löwdin's method, and our own script averages over energy, so counts and shares are approximate.", "A shell's centre is the mean energy of the middle 80% of its filled states, over all its element's atoms, and its marks are the means around their 10% and 90% points. Its count includes its share of the bonds, so a formally empty shell has one too.", "Energies are from the Fermi level, and states are counted down to −12 eV, or −17 for La 5d, Si 3p, Te 5s, Te 5p and S 3p. A shell may have gaps between its marks, so its centre is a mean and needn't be a level. Weight in a distant band can pull a mark far out, and the centre too.", "Densities of states are of both spins, and are converged to about 5%, except beside narrow peaks and in dips. Those at the Fermi level are averaged over about 0.1 eV, so beside a steep edge they take in its tail.", "The rest of the states lies in shells that aren't named, such as most elements' outer s, or in no orbital, as between the atoms. Most metals' empty p shells aren't projected on, so their neighbours' counts and shares take in part of that weight.", "The d shell of La is wide enough to take in part of the neighbours' states, so its weight in the filled states and at the Fermi level can be too high.", "The f shell of La is empty in the free atom, so its count is mixed in from other states, and its weight in the filled states and at the Fermi level depends much on the projection.", "These states are calculated without spin–orbit coupling, which would split Te 5p."], "values": {"filled_shells": {"La 5d": {"electrons_per_atom": 2.1, "centre_eV": -2.75, "lower_mark_eV": null, "upper_mark_eV": -0.4}, "La 4f": {"electrons_per_atom": 0.2, "centre_eV": -2.1, "lower_mark_eV": -4.7, "upper_mark_eV": -0.2}, "Si 3p": {"electrons_per_atom": 3.0, "centre_eV": -1.47, "lower_mark_eV": -2.1, "upper_mark_eV": -1.1}, "Te 5s": {"electrons_per_atom": 1.6, "centre_eV": -11.81, "lower_mark_eV": -12.0, "upper_mark_eV": -11.7}, "Te 5p": {"electrons_per_atom": 4.4, "centre_eV": -3.52, "lower_mark_eV": -4.4, "upper_mark_eV": -2.6}, "S 3p": {"electrons_per_atom": 4.6, "centre_eV": -4.44, "lower_mark_eV": -4.9, "upper_mark_eV": -3.5}}, "states_at_the_fermi_level_per_eV_per_atom": 0.42, "mean_states_per_eV_per_atom_in_ranges_from_the_fermi_level": {"−1.5 to 0 eV": 0.44, "−0.3 to 0 eV": 0.43, "0 to 0.3 eV": 0.42, "0 to 1.5 eV": 0.82}, "shares_at_the_fermi_level_percent": {"La 5d": 75, "La 4f": 11, "Te 5p": 4, "Si 3p": 4, "S 3p": 1, "the rest": 5}, "states_at_the_fermi_level_per_eV_per_atom_of_its_element": {"La 5d": 0.63, "La 4f": 0.093, "Si 3p": 0.13, "Te 5s": 0.002, "Te 5p": 0.074, "S 3p": 0.035}}, "structure": {"cell": {"a": 7.552, "b": 4.392, "c": 7.848, "beta": 108.98}, "sites": [["La", "2m", 0.2579, 0, 0.7805], ["La", "2n", 0.2401, 0.5, 0.2218], ["Si", "1a", 0, 0, 0], ["Te", "1f", 0, 0.5, 0.5], ["Te", "1g", 0.5, 0, 0.5], ["S", "1e", 0.5, 0.5, 0]], "relaxed_in": "r²SCAN+rVV10", "starting_structure": "a calculated one from the Alexandria database"}, "ground_state": {"method": "r²SCAN+rVV10", "program": "our DFT code", "energy_above_hull_meV_per_atom": 11, "magnetic_order": "none"}, "notes_on_the_results": {"notes": ["Part of La 5d lies far down, among the s bands, which pull its lower mark down to −7.6 eV, so that isn't given as a value.", "Within 1.5 eV of the Fermi level the density of states, per eV and atom and averaged over about 0.1 eV, is highest (2.34) at the upper end of that range. Within 1.5 eV of the Fermi level it is lowest (0.092) at −0.85 eV."]}, "run_times": {"this_property": ["Our DFT code, r²SCAN+rVV10 single point with density of states (8 atoms, 200 k-points, 1,215-point k-mesh for the density of states): 33 s on 16 vCPUs (AMD EPYC)."]}}